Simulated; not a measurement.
{"formula": "SrSnTeO6", "space_group": "P312", "property": "spin–orbit splittings at the band edges", "method": {"name": "r²SCAN with spin–orbit coupling", "program": "dft", "known_error": "In our tests on 11 semiconductors with no atom heavier than tellurium, r²SCAN's split-off energies were typically 5% under the measured ones (in Carrier and Wei, arXiv:cond-mat/0403409), while its gaps are usually too narrow, and its spin splittings have had only one test against measurement (Sakano et al., arXiv:1205.3005)."}, "notes": ["The bands, and so the gap, were made self-consistent with spin–orbit coupling, with no atom moved.", "Coordinates of k are in the reciprocal axes of the conventional cell.", "The remaining notes are on the crystal's structure and ground state.", "The gap in r²SCAN is typically 20 to 30% too narrow, by our tests."], "values": {"r²SCAN_gap_without_the_coupling_eV": 3.48, "r²SCAN_gap_with_the_coupling_eV": 3.48, "valence_top_at": "near k = (0.67, −0.33, 0.21)", "conduction_bottom_at": "Γ", "valence_spin_splitting_meV": 7, "conduction_spin_splitting_meV": 0, "conduction_spin_splitting_coefficient_α_eV_Å": "under 0.05"}, "structure": {"cell": {"a": 5.319, "c": 5.368}, "sites": [["Sr", "1a", 0, 0, 0], ["Sn", "1d", "1/3", "2/3", 0.5], ["Te", "1f", "2/3", "1/3", 0.5], ["O", "6l", 0.3847, 0.0186, 0.705]], "relaxed_in": "r²SCAN", "starting_structure": "a calculated one, made by putting other elements into a structure from the Materials Project or the Crystallography Open Database and relaxing it with the learned potential PET-OMat"}, "ground_state": {"method": "r²SCAN", "program": "dft", "energy_above_hull_meV_per_atom": 0, "magnetic_order": "none"}, "notes_on_the_results": {"notes": ["Without the coupling, neither edge is a threefold level that lies clear of the other bands, so no split-off energy is given.", "Spins at the valence edge: the band's two branches lie 6.7 meV apart. The edge is a valley away from the k-points at which time reversal makes them meet, so it has no linear coefficient.", "Spins at the conduction edge: the band's two branches lie within 1 meV of each other. Near Γ they have no splitting that is linear in k, or one with a coefficient under 0.05 eV Å."]}, "run_times": {"this_property": ["r²SCAN+SOC single point with band energies (9 atoms, 81 k-points, with a search for the band edges over many further k-points): 17 s on 16 vCPUs (AMD EPYC)."]}}